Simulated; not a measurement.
{"formula": "Sm3TlC", "space_group": "Pm-3m", "property": "optical response and colour of a metal", "method": {"name": "r²SCAN", "program": "our DFT code", "known_error": "In our tests on 21 metals, its reflectance near 633 nm missed the measured one by 4 percentage points in the median, but by 19 to 28 in copper, TiN and AuAl₂, and in an earlier test by 38 in VN."}, "notes": ["The spectrum is that of independent particles, without local fields or spin–orbit coupling. The free electrons' damping isn't calculated, but taken as 0.1 eV. The transitions between bands are smeared by 0.1 eV, and their lifetimes, which would smooth peaks and dips, are left out.", "A reflectance is a flat surface's at normal incidence, and the colour is that of its mirror reflection in daylight. They and ε are means over polarisations. The film is free-standing and has that mean ε, and the sunlight is AM1.5G. The sphere is far smaller than the wavelength, and a value for a range is a mean over photon energy.", "The 4f electrons of Sm are held in the core, so every transition from or to them is missing.", "The remaining notes are on the crystal's structure and ground state.", "Sm is calculated as trivalent, with its 4f electrons held in the core, so their moment and levels are left out. Its PAW file is pslibrary's, regenerated with an added f projector that was set by agreement with VASP.", "The ground state's values with spin–orbit coupling are our DFT code's without it, plus the changes that VASP finds in r²SCAN, since our DFT code can't add it with our PAW files that hold 4f electrons in the core."], "caution": "Some of these results are doubtful; see the notes after them.", "structure": {"cell": {"a": 5.039}, "sites": [["Sm", "3c", 0, 0.5, 0.5], ["Tl", "1a", 0, 0, 0], ["C", "1b", 0.5, 0.5, 0.5]], "relaxed_in": "r²SCAN", "starting_structure": "a calculated one from the Materials Project"}, "values": {"unscreened_plasma_energy_of_free_electrons_eV": null, "lowest_plasmon_eV": null, "interband_onset_eV": null, "reflectance_percent": {"450 nm": 54, "550 nm": 47, "633 nm": 48, "650 nm": 48}, "permittivity_at_633_nm": {"ε1": 8.2, "ε2": 19}, "interband_ε2": {"0.5 eV": 30, "0.75 eV": 23, "1 eV": 19, "1.25 eV": 15, "1.5 eV": 18, "2 eV": 19, "3 eV": 13, "5 eV": 6.9}, "colour_CIELAB": {"L*": 74, "a*": 3, "b*": -4, "C*": 5}, "sunlight_absorbed_by_an_opaque_piece_percent": 52, "daylight_through_a_10_nm_film_percent": 25, "absorption_of_a_small_sphere_in_water_um2_per_um3": {"400 to 700 nm": 13, "700 to 1350 nm": 4.4}, "mean_interband_ε2_from_800_to_2500_nm": 20}, "ground_state": {"method": "r²SCAN", "program": "our DFT code", "energy_above_hull_meV_per_atom": 0, "magnetic_order_without_4f_moments": "none"}, "notes_on_the_results": {"notes": ["In this method it is a semimetal, whose few free carriers depend on how the Fermi level is smeared. Their plasma energy comes out about 1.0 eV, which is too rough to count as a value, and the plasmon gets none either.", "Up to 8 eV, the mean ε₂ of the transitions between bands has local peaks of 19 at 1.7 eV, 14 at 4.0 eV and 4.4 at 6.4 eV. It is already over 1 at 0.3 eV, the lowest energy that is looked at, so no onset is given.", "Between 0.5 and 5 eV, a small sphere of it in water absorbs with its most prominent peak at 3.32 eV, where its cross-section for each volume is 38 μm² per μm³ and ε is −0.48 + 8.2i. By 5 eV that cross-section has risen further, to 74. The sphere's plasmon needs ε₁ near −3.5 and a small ε₂.", "The remaining notes are on the crystal's structure and ground state.", "The ground state's bands, in r²SCAN, touch or overlap only slightly, and that functional can close a real gap."]}, "run_times": {"this_property": ["Our DFT code, r²SCAN single point with independent-particle optics (5 atoms, 500 k-points, 51 empty bands): 99 s on 4 vCPUs (AMD EPYC)."]}}